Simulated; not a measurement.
{"formula": "LaCoTcO6", "space_group": "P312", "property": "refractive index and optical absorption", "method": {"name": "r²SCAN+U by independent particles, moved to HSE06's gap, without excitons, local fields, phonons or spin–orbit coupling", "program": "dft", "known_error": "In our test on pyrite, in which so large a shift was set by d levels, this method put the edge of absorption over 1 eV too high."}, "notes": ["The onsets share the error of HSE06's gap. In our one test on a magnet of a 4d or 5d metal HSE06's gap was about 2 eV wider than the measured one, and in 44 magnetic insulators of 3d metals it missed by 0.7 eV on average.", "The remaining notes are on the crystal's structure and ground state.", "r²SCAN+U can choose the wrong magnetic order, or give one to a crystal that really has none."], "caution": "Some of these results are doubtful; see the notes after them.", "structure": {"cell": {"a": 5.052, "c": 5.131}, "sites": [["La", "1a", 0, 0, 0], ["Co", "1d", "1/3", "2/3", 0.5], ["Tc", "1f", "2/3", "1/3", 0.5], ["O", "6l", 0.0029, 0.3832, 0.7064]], "relaxed_in": "r²SCAN+U (U = 2.3 eV on Co)", "starting_structure": "a calculated one from the Alexandria database"}, "values": {"refractive_index_at_long_wavelengths": 2.49, "electronic_permittivity": 6.19, "refractive_index_at_589_nm": 2.6, "refractive_index_at_589_nm_by_polarisation": {"across c": 2.67, "along c": 2.45}, "birefringence_at_long_wavelengths": 0.172, "birefringence_at_589_nm": 0.252, "abbe_number": null, "onset_of_direct_absorption_at_1_per_μm_eV": 1.83, "onset_above_band_gap_eV": 0.09, "onset_of_direct_absorption_at_10_per_μm_eV": 2.94, "direct_absorption_at_589_nm_per_μm": 2.9, "efficiency_of_an_ideal_solar_cell_0.5_μm_thick_by_direct_absorption_percent": 20.7}, "ground_state": {"method": "r²SCAN+U", "program": "dft", "energy_above_hull_meV_per_atom": 79, "magnetic_order": "antiferromagnetic"}, "notes_on_the_results": {"notes": ["The shift to HSE06's gap, of 1.23 eV, is probably set by d or f levels. It would then be false for the other transitions, and this spectrum far from the real one.", "Every transition is moved up by 1.23 eV, which makes the least direct gap 1.82 eV, as in HSE06. The band gap in HSE06 is 1.74 eV, and without phonons nothing is absorbed between the two.", "The transition across r²SCAN+U's least direct gap is forbidden or nearly so: its Kane energy 2|p|²/m is under 0.01 eV. No transition at that point up to 3.0 eV higher has a mean Kane energy of 1 eV.", "The polarisations' onsets lie close together: their spread, from where one reaches 1 per μm to where all do, is 0.03 eV.", "Up to 9 eV, the mean ε₂, smoothed by 0.1 eV, has 5 peaks, of which the lowest in energy and the most prominent are 0.81 at 2.0 eV, 6.5 at 3.2 eV, 5.2 at 4.9 eV and 5.7 at 6.3 eV.", "Light of 589 nm lies above the direct gap, so the index there is the real part of a complex one, which we haven't tested and which can change fast with the wavelength. The mean index rises by 0.0880 from 656 to 486 nm, for an Abbe number of 18.2, which doesn't count, since the crystal absorbs at or near those wavelengths.", "Sunlight (AM1.5G) offers 21.3 mA/cm² above the band gap of 1.74 eV, of which a film 500 nm thick on a mirror, with no reflection at its front, absorbs 15.7 by direct transitions. With only the radiative loss of a perfect absorber with that gap, a film's efficiency would be 20.7%. That is as uncertain as the absorption near the edge.", "The shift exceeds the gap that it corrects, so the strength of the absorption near the edge is uncertain. Where that absorption is strong, the index is uncertain too, even at long wavelengths. In a magnet one shift for all transitions is crude, and those within an ion's own shell, which colour many such crystals, are missing. r²SCAN+U misplaces the f levels of La, so the transitions from or to them are unreliable.", "The order of its spins splits polarisations that the given structure makes alike, so the spread of the onsets is unsure, and the birefringence may owe something to that order.", "HSE06 can hold up moments and open a false gap in a compound of a 4d or 5d metal that is really a metal, as many ruthenates and molybdates are.", "If this gap lies between the filled and the empty d levels of Co, HSE06 may overstate it, since in pyrite it sets such levels over 1 eV farther apart than GW does (Zhang and Jiang, 2021, Front. Chem. 9, 747972). The onsets would then be too high, and the index too low.", "The remaining notes are on the crystal's structure and ground state.", "The crystal has moments on Tc, which has no U, and in our tests on such compounds the gap in r²SCAN+U was typically a third of HSE06's."]}, "run_times": {"this_property": ["HSE06 single point with band energies (18 atoms, 32 k-points, bands at 3 k-points, spin-polarised): 73 s on 16 vCPUs (AMD EPYC).", "r²SCAN+U single point with independent-particle optics (18 atoms, 256 k-points, 174 bands, k·p interpolation between the k-points, spin-polarised): 2.5 min on 16 vCPUs (Intel Xeon).", "r²SCAN+U single point with independent-particle optics (18 atoms, 256 k-points, 1 k-point for the optics, 67 empty bands, spin-polarised): 2.7 min on 16 vCPUs (Intel Xeon).", "Together these used 1.7 vCPU-hours."]}}